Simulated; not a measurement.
{"material": "amorphous SiO₂/largely crystalline HfO₂ with an oxide layer of 75% Ca and 25% P", "family": "dipole layers between amorphous silica and largely crystalline hafnia", "design": {"dopant": "P", "codopant": "Ca", "share": 75}, "added_cations_1e14_per_cm2": {"Ca": 5.44, "P": 1.81}, "method": "Learned potentials made this structure. NEP89 quenched the two films, and PET-MAD relaxed them, and then, with every mass set to 25 u, melted the middle of the stack at 5000 K, held it at 3200 K for 4.5 ps, cooled it to 1400 K in 9 ps and then to 100 K, and relaxed it. r²SCAN at 500 eV (PAW, Γ point, dipole correction) then relaxed it for up to 12 steps, towards 0.12 eV/Å. Atoms tagged 0 stayed where the potentials put them, and those tagged 2 moved as one body. The undoped stacks' and crystalline oxides' values were calculated beforehand in the DFT code, with the same PAW files. A threshold shift is the vacuum step of a blank, which is the same stack with a layer of HfO₂, less this stack's. In trials with P alone, no chain of bonds joined the silica to the hafnia in 3 of 16 cells. The shift of such a cell is that of two separate faces with the oxide between them, and not of a bonded gate stack.", "check_against_measurements": "This method missed its check: for six elements, differences between mean shifts were 0.32 V off, where 0.25 was allowed and predicting no change gives 0.44. That supports a large change's direction, and not its size. The other quantities are unchecked. No measured shift was compared for Ca. No measured shift was compared for P.", "limits": "There is no silicon channel, gate metal or fixed charge, and the layer was put at the interface by hand. The potentials have no explicit long-range electrostatics. PET-MAD's energies favour large dipoles more than r²SCAN's do, so it probably exaggerates differences between layers. The slab's free faces can set its gap. The melt's height is fixed by an assumed volume for each oxide, which the added thickness mostly repeats.", "note": "This is one small glass. Its step scatters from glass to glass by 0.6 to 1.2 V, depending on the layer, so only the mean of many is a prediction. A state's shares are as the DFT code divides it among the atoms, and another division would give other shares.", "zero_of_the_shifts": "The blank only adds HfO₂ to HfO₂, which should shift nothing, yet its vacuum step lies 0.26 ± 0.05 V from that of the stack with no layer, for an unknown cause. So the zero of these shifts is unsure by about that much, and those from the blank were mostly more negative than the measured ones.", "threshold_shift_of_all_cells_V": {"mean": -0.69, "standard_error": 0.088, "cells": 128, "mean_from_the_stack_with_no_layer": -0.425}, "r2SCAN": {"vacuum_step_hafnia_less_silica_eV": -1.206, "slab_gap_eV": 3.957, "highest_filled_state_shares": {"O": 0.94, "Si": 0.04, "Hf": 0.0, "P": 0.0, "Ca": 0.02}, "lowest_empty_state_shares": {"O": 0.44, "Si": 0.0, "Hf": 0.56, "P": 0.0, "Ca": 0.0}, "threshold_shift_V": 0.208, "largest_force_left_eV_per_angstrom": 0.073, "dopants": {"Ca": {"effective_coordination_number": 5.08, "oxygen_bond_angstrom": 2.363, "share_of_its_oxygens_on_Si": 0.37, "share_of_its_oxygens_on_Hf": 0.56}, "P": {"effective_coordination_number": 3.93, "oxygen_bond_angstrom": 1.542, "share_of_its_oxygens_on_Si": 0.25, "share_of_its_oxygens_on_Hf": 0.12}}, "Si_O_Si_bridges": 41, "oxygens_on_one_Si": 14, "O_O_bonds": 0}, "structure_from_the_learned_potentials": {"cell_angstrom": [10.5, 10.5, 29.0], "elements": "O O Si Si Si Si O Si O O O Si O O O O O O O O Si Si Si Si O O O O O O O Si O O O O O O Si O Si O O O Si Si Si Si O O Si Si Si O O O Si O O O O O O Si Si Si O O O O O O Hf O O O Hf O Hf O O Hf Hf O Hf O O O O Hf O Hf Hf O O O O O O O O O O O O O O O O Hf O O Hf Hf O Hf O O O O Hf Hf Hf O Hf Hf Hf Hf O O O O O O Hf O O O O Hf Hf O O Hf O O O O P O O O O O Ca O Ca Ca O P Ca Ca Ca", "tags": "0100001111100111010100100100001000100110110110111110111110110001001100001121112222212221222111221122212121111112122221121212122112112221121121211111111111111111111", "positions_angstrom": [[1.488, 1.186, 6.868], [3.901, 1.365, 10.096], [5.208, 3.607, 6.212], [2.001, 6.512, 8.433], [0.108, 1.765, 7.562], [2.524, 10.424, 6.642], [8.38, 0.878, 9.935], [6.705, 9.879, 12.35], [9.055, 3.071, 11.078], [10.455, 0.796, 11.588], [5.467, 0.468, 12.077], [10.142, 4.735, 7.862], [2.964, 9.984, 8.161], [9.806, 9.174, 10.2], [4.309, 9.323, 10.028], [5.33, 3.569, 16.306], [0.076, 7.246, 5.068], [10.48, 8.999, 12.842], [6.92, 10.474, 6.08], [8.704, 9.466, 15.627], [5.449, 0.636, 6.414], [6.545, 5.991, 6.353], [3.904, 4.233, 12.908], [3.738, 6.014, 6.077], [5.057, 3.62, 7.828], [6.713, 3.928, 9.87], [7.717, 6.801, 5.597], [5.443, 2.107, 5.735], [2.614, 6.814, 5.244], [1.752, 9.341, 5.71], [2.35, 7.216, 9.806], [5.653, 4.68, 8.891], [9.348, 0.839, 7.053], [1.266, 7.563, 7.436], [7.242, 9.291, 10.92], [9.539, 5.99, 7.042], [3.376, 6.123, 7.662], [3.793, 7.47, 11.71], [8.241, 4.366, 10.385], [9.103, 8.836, 6.183], [3.064, 8.447, 10.605], [0.195, 1.806, 9.188], [10.342, 3.314, 7.082], [8.959, 5.198, 20.328], [4.187, 1.362, 11.692], [9.23, 7.217, 5.997], [9.659, 1.718, 10.461], [7.324, 10.046, 16.235], [4.59, 5.481, 9.845], [9.079, 4.481, 9.007], [8.703, 4.908, 17.381], [4.172, 0.146, 9.039], [4.044, 5.908, 11.284], [7.68, 0.286, 13.24], [8.193, 5.646, 11.283], [1.842, 9.396, 11.018], [0.279, 9.659, 11.425], [7.96, 9.428, 8.277], [4.163, 1.179, 14.7], [6.133, 8.557, 13.12], [6.523, 4.466, 5.786], [3.907, 4.44, 5.649], [3.986, 0.092, 5.894], [8.325, 9.763, 9.814], [1.427, 7.761, 5.82], [8.323, 10.082, 6.851], [5.081, 5.342, 12.445], [2.835, 4.907, 11.823], [5.176, 6.732, 5.886], [1.083, 5.178, 8.473], [6.45, 5.825, 8.004], [5.37, 0.556, 8.034], [8.12, 3.177, 20.17], [2.51, 5.517, 20.005], [7.545, 4.245, 22.11], [8.359, 6.499, 17.601], [2.186, 8.422, 17.075], [2.618, 4.479, 17.045], [7.546, 8.026, 23.488], [0.55, 6.78, 21.907], [4.045, 4.251, 22.119], [5.796, 5.362, 22.393], [4.044, 8.029, 23.494], [9.257, 0.146, 20.369], [5.796, 0.118, 22.401], [0.545, 4.25, 22.119], [9.295, 1.48, 23.881], [6.175, 7.992, 19.659], [2.294, 1.485, 23.889], [4.045, 2.781, 23.512], [5.796, 1.482, 23.879], [9.626, 8.527, 17.396], [7.467, 9.819, 19.744], [9.914, 2.773, 19.807], [2.296, 9.177, 23.925], [2.295, 3.93, 23.932], [3.482, 4.28, 14.415], [7.104, 1.172, 16.115], [9.292, 3.926, 23.93], [0.548, 9.504, 22.109], [4.038, 1.532, 21.926], [3.324, 8.371, 19.055], [2.294, 6.735, 23.872], [1.678, 2.4, 18.566], [7.544, 1.528, 21.924], [7.588, 4.095, 18.355], [4.769, 6.039, 17.908], [5.62, 10.444, 20.26], [5.923, 5.438, 20.311], [7.599, 6.564, 19.629], [7.679, 9.655, 17.787], [4.033, 6.78, 21.908], [6.336, 2.392, 17.528], [0.547, 8.027, 23.494], [5.797, 9.173, 23.92], [2.295, 0.123, 22.406], [7.545, 9.5, 22.102], [0.139, 10.05, 18.228], [8.875, 8.171, 19.572], [4.044, 9.504, 22.109], [0.468, 1.079, 19.565], [0.545, 2.78, 23.513], [3.86, 10.42, 19.15], [9.296, 6.73, 23.861], [1.476, 4.392, 18.58], [9.295, 5.361, 22.393], [2.295, 5.367, 22.398], [4.348, 6.685, 19.667], [3.297, 7.318, 15.843], [5.798, 3.927, 23.931], [2.964, 10.245, 17.329], [2.181, 0.138, 20.244], [5.794, 6.733, 23.859], [0.547, 1.532, 21.926], [7.545, 2.778, 23.509], [10.241, 4.641, 17.667], [7.348, 1.629, 19.141], [9.294, 9.171, 23.919], [0.55, 8.446, 15.881], [4.875, 8.234, 14.695], [9.297, 0.117, 22.402], [0.78, 7.395, 18.128], [7.544, 6.774, 21.905], [4.309, 5.305, 16.124], [7.47, 3.936, 13.705], [1.681, 0.833, 14.742], [8.26, 4.219, 15.983], [5.924, 9.339, 15.88], [8.797, 4.087, 14.467], [3.242, 9.412, 14.08], [2.892, 0.844, 12.538], [9.659, 2.859, 14.393], [4.69, 1.536, 18.152], [9.409, 5.477, 14.167], [6.292, 2.01, 14.02], [5.581, 6.422, 14.94], [9.86, 0.502, 14.096], [0.722, 8.179, 20.141], [4.52, 2.824, 12.334], [2.979, 0.433, 14.082], [7.153, 6.178, 13.081], [0.416, 7.212, 14.056], [2.992, 2.101, 16.561]]}, "structure_after_r2SCAN": {"cell_angstrom": [10.5, 10.5, 29.0], "elements": "O O Si Si Si Si O Si O O O Si O O O O O O O O Si Si Si Si O O O O O O O Si O O O O O O Si O Si O O O Si Si Si Si O O Si Si Si O O O Si O O O O O O Si Si Si O O O O O O Hf O O O Hf O Hf O O Hf Hf O Hf O O O O Hf O Hf Hf O O O O O O O O O O O O O O O O Hf O O Hf Hf O Hf O O O O Hf Hf Hf O Hf Hf Hf Hf O O O O O O Hf O O O O Hf Hf O O Hf O O O O P O O O O O Ca O Ca Ca O P Ca Ca Ca", "tags": "0100001111100111010100100100001000100110110110111110111110110001001100001121112222212221222111221122212121111112122221121212122112112221121121211111111111111111111", "positions_angstrom": [[1.488, 1.186, 6.868], [3.967, 1.298, 10.182], [5.208, 3.607, 6.212], [2.001, 6.512, 8.433], [0.108, 1.765, 7.562], [2.524, 10.424, 6.642], [8.417, 0.82, 9.976], [6.874, 9.764, 12.404], [9.07, 3.032, 11.064], [10.542, 0.776, 11.571], [5.656, 0.352, 12.078], [10.142, 4.735, 7.862], [2.964, 9.984, 8.161], [9.908, 9.161, 10.156], [4.354, 9.273, 9.97], [5.726, 3.306, 16.399], [0.076, 7.246, 5.068], [10.573, 8.998, 12.824], [6.92, 10.474, 6.08], [9.115, 9.229, 15.684], [5.449, 0.636, 6.414], [6.545, 5.991, 6.353], [4.137, 4.137, 12.971], [3.738, 6.014, 6.077], [5.057, 3.62, 7.828], [6.719, 3.92, 9.863], [7.717, 6.801, 5.597], [5.443, 2.107, 5.735], [2.614, 6.814, 5.244], [1.752, 9.341, 5.71], [2.341, 7.209, 9.807], [5.653, 4.68, 8.891], [9.348, 0.839, 7.053], [1.266, 7.563, 7.436], [7.394, 9.172, 10.967], [9.539, 5.99, 7.042], [3.376, 6.123, 7.662], [3.866, 7.404, 11.684], [8.256, 4.319, 10.368], [9.103, 8.836, 6.183], [3.134, 8.395, 10.592], [0.205, 1.791, 9.182], [10.342, 3.314, 7.082], [9.431, 4.979, 20.442], [4.354, 1.234, 11.765], [9.23, 7.217, 5.997], [9.694, 1.682, 10.468], [7.757, 9.818, 16.336], [4.578, 5.435, 9.858], [9.069, 4.453, 8.984], [9.136, 4.692, 17.474], [4.172, 0.146, 9.039], [4.148, 5.838, 11.344], [7.852, 0.161, 13.307], [8.263, 5.596, 11.269], [1.938, 9.379, 11.024], [0.371, 9.641, 11.396], [7.96, 9.428, 8.277], [4.433, 0.966, 14.795], [6.309, 8.447, 13.193], [6.523, 4.466, 5.786], [3.907, 4.44, 5.649], [3.986, 0.092, 5.894], [8.395, 9.709, 9.816], [1.427, 7.761, 5.82], [8.323, 10.082, 6.851], [5.264, 5.273, 12.431], [3.0, 4.817, 11.966], [5.176, 6.732, 5.886], [1.083, 5.178, 8.473], [6.45, 5.825, 8.004], [5.37, 0.556, 8.034], [8.572, 2.963, 20.29], [2.99, 5.292, 20.117], [8.04, 4.028, 22.236], [8.822, 6.286, 17.717], [2.586, 8.229, 17.229], [3.054, 4.286, 17.178], [8.041, 7.809, 23.615], [1.046, 6.562, 22.034], [4.541, 4.034, 22.246], [6.292, 5.145, 22.52], [4.539, 7.812, 23.621], [9.754, -0.076, 20.493], [6.291, -0.1, 22.528], [1.041, 4.033, 22.246], [9.791, 1.263, 24.008], [6.632, 7.767, 19.767], [2.79, 1.268, 24.015], [4.541, 2.564, 23.639], [6.291, 1.265, 24.006], [10.055, 8.294, 17.533], [7.955, 9.634, 19.856], [10.356, 2.537, 19.96], [2.791, 8.96, 24.052], [2.791, 3.712, 24.059], [3.879, 4.162, 14.514], [7.538, 0.947, 16.217], [9.787, 3.708, 24.057], [1.044, 9.287, 22.236], [4.533, 1.315, 22.052], [3.78, 8.13, 19.178], [2.789, 6.518, 23.999], [2.125, 2.215, 18.705], [8.039, 1.31, 22.05], [8.048, 3.863, 18.454], [5.278, 5.762, 18.032], [6.111, 10.225, 20.393], [6.412, 5.208, 20.443], [8.071, 6.359, 19.762], [8.149, 9.441, 17.887], [4.529, 6.563, 22.035], [6.786, 2.167, 17.642], [1.043, 7.81, 23.62], [6.293, 8.956, 24.047], [2.791, -0.094, 22.533], [8.041, 9.283, 22.229], [0.627, 9.814, 18.349], [9.338, 7.969, 19.692], [4.539, 9.287, 22.236], [0.951, 0.864, 19.688], [1.041, 2.563, 23.64], [4.345, 10.158, 19.289], [9.792, 6.513, 23.988], [1.906, 4.203, 18.695], [9.791, 5.144, 22.52], [2.79, 5.15, 22.524], [4.828, 6.436, 19.775], [3.746, 7.128, 16.074], [6.294, 3.71, 24.058], [3.415, 10.038, 17.482], [2.666, -0.079, 20.369], [6.289, 6.516, 23.986], [1.043, 1.315, 22.053], [8.041, 2.561, 23.636], [10.668, 4.38, 17.748], [7.825, 1.397, 19.242], [9.79, 8.953, 24.045], [0.958, 8.187, 16.021], [5.2, 8.078, 14.864], [9.792, -0.1, 22.529], [1.198, 7.158, 18.278], [8.039, 6.557, 22.032], [4.742, 5.094, 16.24], [7.66, 3.825, 13.834], [1.938, 0.619, 14.868], [8.646, 4.067, 16.061], [6.342, 9.124, 16.02], [9.032, 3.992, 14.503], [3.509, 9.201, 14.232], [3.124, 0.637, 12.662], [9.919, 2.795, 14.325], [5.174, 1.285, 18.282], [9.578, 5.401, 14.177], [6.497, 1.884, 14.167], [5.93, 6.265, 15.009], [10.071, 0.468, 14.1], [1.188, 7.97, 20.276], [4.682, 2.703, 12.394], [3.232, 0.221, 14.201], [7.344, 6.058, 13.128], [0.422, 7.256, 14.111], [3.44, 1.86, 16.746]]}, "run_times": ["melt and quench of 2 cells with the learned potential PET-MAD, 64 runs (163 atoms): 2,156 to 5,299 s each on 4 vCPUs (AMD EPYC, Intel Xeon).", "r²SCAN relaxation, 128 runs (163 atoms): 114 to 1,486 s each on 16 vCPUs (AMD EPYC, Intel Xeon).", "HSE06 single point, 4 runs (163 atoms): 415 to 686 s each on 16 vCPUs (AMD EPYC, Intel Xeon)."]}